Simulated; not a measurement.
{"formula": "Ca2(PO4)Br", "space_group": "Pbcm", "property": "spin–orbit splittings at the band edges", "method": {"name": "r²SCAN with spin–orbit coupling", "program": "dft", "known_error": "In our tests on 11 semiconductors with no atom heavier than tellurium, r²SCAN's split-off energies were typically 5% under the measured ones (in Carrier and Wei, arXiv:cond-mat/0403409), while its gaps are usually too narrow, and its spin splittings have had only one test against measurement (Sakano et al., arXiv:1205.3005)."}, "notes": ["The bands, and so the gap, were made self-consistent with spin–orbit coupling, with no atom moved.", "The crystal has an inversion, which with time reversal keeps every level twofold, so no band's spins are split.", "Coordinates of k are in the reciprocal axes of the conventional cell.", "The remaining notes are on the crystal's structure and ground state.", "The gap in r²SCAN is typically 20 to 30% too narrow, by our tests."], "structure": {"cell": {"a": 6.126, "b": 7.058, "c": 10.965}, "sites": [["Ca", "4c", 0.126, 0.25, 0], ["Ca", "4d", 0.3915, 0.5274, 0.25], ["P", "4c", 0.6272, 0.25, 0], ["O", "8e", 0.2255, 0.5773, 0.0222], ["O", "8e", 0.4759, 0.2319, 0.6135], ["Br", "4d", 0.0345, 0.8467, 0.25]], "relaxed_in": "r²SCAN", "starting_structure": "a guess, made by putting other elements into another crystal's structure, and relaxing or resizing it with learned potentials"}, "values": {"r²SCAN_gap_without_the_coupling_eV": 5.24, "r²SCAN_gap_with_the_coupling_eV": 5.22, "valence_top_at": "zone-boundary point k = (0.5, 0, 0)", "conduction_bottom_at": "Γ", "valence_spin_splitting_meV": 0, "valence_spin_splitting_coefficient_α_eV_Å": 0, "conduction_spin_splitting_meV": 0, "conduction_spin_splitting_coefficient_α_eV_Å": 0}, "ground_state": {"method": "r²SCAN", "program": "dft", "energy_above_hull_meV_per_atom": 0, "magnetic_order": "none"}, "notes_on_the_results": {"notes": ["Without the coupling, neither edge is a threefold level that lies clear of the other bands, so no split-off energy is given."]}, "run_times": {"this_property": ["r²SCAN+SOC single point with band energies (32 atoms, 24 k-points, with a search for the band edges over many further k-points): 1.9 min on 16 vCPUs (Intel Xeon)."]}}